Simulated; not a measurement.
{"material": "amorphous Si₉₃Zr₇ oxide", "nominal_atomic_percent": {"O": 66.67, "Si": 31.0, "Zr": 2.33}, "how_its_cells_were_made": "The learned potential PET-MAD-S 1.6 cooled 6 melts of about 100 atoms (starting temperature 4400 to 4500 K) at 96 to 99 K/ps, with its pressure corrected to DFT's, to 45% of their starting temperature, and then to 300 K in a few ps. VASP, in r²SCAN+rVV10 without spin, then relaxed each glass's atoms and volume at 0 K. Springs kept the hot anions from pairing. So fast a quench leaves more disorder than a real glass has, and the composition may really crystallise or unmix.", "cells": 6, "density": {"method": "The volume that VASP's r²SCAN+rVV10 gave after the learned potential's quench.", "known_error": "It was 4% from the measured density (root mean square) in 45 oxide glasses and dense films.", "g_per_cm3": 2.41}, "thermal_conductivity": {"method": "Calculated by the harmonic theory of Allen and Feldman, in r²SCAN+rVV10 without spin, by our plane-wave PAW DFT code. That relaxed each cell's atoms again at its volume, to 0.003 eV/Å, and found its force constants by perturbation theory, at 500 eV and Γ. They were interpolated to 4×4×4 wavevectors, with the long-ranged forces of the Born charges. A mode's diffusivity sums its couplings to the others by the heat flux, and we gave that sum's delta function a Gaussian's standard deviation of 1.4 to 1.5 meV, which is four spacings of the lower half of the modes. The modes have Bose–Einstein statistics, and the structure is frozen at every temperature. Anharmonicity, the long free paths of sound waves, any electrons' heat and a film's interfaces are left out.", "known_error": "It usually reads low, and it failed its check on films. For about 55 bulk oxide glasses at room temperature, it gave a median 0.8 of the measured value, and 0.65 to 1.1 for eight in ten. About a quarter of those were measured as diffusivities, which we multiplied by our own heat capacities. For 19 oxide and nitride films the median was 0.8 too, but that range was 0.5 to 1.6, and it predicted the changes between one laboratory's films no better than assuming none. In–Zn and In–Ga–Zn oxides read 0.45 to 0.75, and no oxide of Hf or Zr could be checked. Other temperatures are nearly unchecked, and the cold values can be much lower still, as Si₃N₄'s was at 100 K.", "numerical_tests": "In tests on three to fourteen oxide cells each, other k-points, a higher cutoff or HSE06 moved the value at 300 K by under 2%. Twice the atoms moved Al₂O₃'s by 2%, and SiO₂'s by −1 ± 8%. VASP's force constants, with our own sum, agreed within 3% in two cells.", "cautions": ["Some of these results are doubtful; see the notes after them."], "at_300_k_w_per_m_k": 0.874, "its_standard_error_over_the_cells": 0.01, "by_cell_at_300_k_w_per_m_k": {"1": 0.862, "2": 0.886, "3": 0.921, "4": 0.863, "5": 0.841, "6": 0.869}, "thermal_diffusivity_at_300_k_mm2_per_s": 0.522, "by_temperature_w_per_m_k": {"100 K": 0.446, "150 K": 0.612, "200 K": 0.727, "250 K": 0.811, "300 K": 0.874, "400 K": 0.961, "500 K": 1.02, "600 K": 1.05}, "notes_on_the_results": {"cautions": ["In cell 3, some interpolated modes away from Γ are imaginary, and are left out."]}}, "minimum_thermal_conductivity": {"method": "Cahill and Pohl's formula, for comparison, with the speeds of sound from Voigt's averages of VASP's r²SCAN+rVV10 elastic constants. For those a learned potential proposed how the ions follow a strain.", "known_error": "For about 75 oxides and nitrides, the value at 300 K was a median 1.0 times the measured one, and 0.7 to 1.6 for eight in ten. Such cells' Young's moduli average about a fifth under the measured ones, so the speeds are probably a tenth low.", "longitudinal_and_transverse_speeds_km_per_s": [5.61, 3.35], "at_300_k_w_per_m_k": 1.0, "at_high_temperature_w_per_m_k": 1.1}, "thermodynamics": {"method": "Our harmonic sums over the same r²SCAN+rVV10 modes of our DFT code, at constant volume.", "known_error": "They weren't checked against measurements. They leave out anharmonicity, expansion, the glass transition and the configurational entropy.", "heat_capacity_j_per_g_k": {"100 K": 0.25, "150 K": 0.391, "200 K": 0.51, "250 K": 0.611, "300 K": 0.695, "400 K": 0.824, "500 K": 0.912, "600 K": 0.972}, "vibrational_entropy_at_300_k_j_per_k_and_mole_of_atoms": 14.4, "zero_point_energy_mev_per_atom": 102.0}, "vibrations": {"method": "Our sums over the same harmonic r²SCAN+rVV10 modes and Allen–Feldman diffusivities of our DFT code, with the cells pooled. A participation ratio is 1 where all atoms share a mode's energy equally.", "known_error": "They weren't checked against measurements. In four cells of various glasses, VASP's wavenumbers agreed within about 5 cm⁻¹ (root mean square). So small a cell describes the lowest band poorly, and overstates a localised mode's participation ratio.", "columns": ["per cent of the modes", "their mean diffusivity in mm²/s", "per cent of the conductivity at 300 K", "their mean participation ratio at Γ", "per cent of the infrared intensity at Γ, by the Born charges of every cell"], "by_wavenumber_per_cm": {"0 to 100": [6.5, 0.955, 19.8, 0.43, 0.1], "100 to 200": [11.2, 0.801, 27.6, 0.49, 0.4], "200 to 300": [12.0, 0.576, 19.7, 0.47, 1.2], "300 to 400": [13.3, 0.432, 14.6, 0.48, 4.0], "400 to 500": [11.6, 0.323, 8.4, 0.46, 10.9], "500 to 600": [5.7, 0.236, 2.5, 0.35, 3.2], "600 to 700": [5.0, 0.301, 2.3, 0.34, 3.1], "700 to 800": [6.3, 0.291, 2.2, 0.3, 4.1], "800 to 900": [6.7, 0.15, 1.0, 0.22, 6.1], "900 to 1000": [4.2, 0.082, 0.2, 0.1, 16.6], "1000 to 1100": [8.3, 0.186, 0.8, 0.21, 35.8], "1100 to 1200": [6.8, 0.275, 0.7, 0.22, 12.3], "1200 to 1300": [2.3, 0.219, 0.2, 0.12, 2.2]}}, "dielectric_response": {"method": "Perturbation theory in r²SCAN+rVV10 by our DFT code, on a shifted 2×2×2 mesh, with the ions' part from the harmonic modes at Γ. One soft mode can dominate that part in a cell, so these are medians over every cell.", "known_error": "These weren't themselves checked against measurements. In 356 oxide cells both constants were a median 2% above those of a method in VASP, whose static constant erred by about 25% against measured oxides. That one was 1.6 to 1.8 times too high for five of nine films with much La or Zr, and only 0.4 to 0.6 of the four highest measured constants, those of Nb₂O₅, SrTa₂O₆, LaLuO₃ and a bismuth borate.", "electronic_dielectric_constant": 2.28, "static_dielectric_constant": 4.36, "mean_born_charges_e": {"O": -1.66, "Si": 3.25, "Zr": 4.16}}, "run_times": ["r²SCAN+rVV10 relaxation, perturbation theory with a field and Allen–Feldman sums in our DFT code, 6 runs (99 to 102 atoms): 386 to 594 s each on 16 vCPUs (AMD EPYC)."]}